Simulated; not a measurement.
{"formula": "Ba8PN3Br4", "space_group": "R-3m", "property": "electric field gradients and quadrupole couplings", "method": {"name": "r²SCAN+rVV10", "program": "dft", "known_error": "In our tests on 74 crystals, 83 quadrupole couplings of various elements lay typically 10% from the measured ones, and within 25% four times in five, though small ones can be far off."}, "notes": ["The gradients are for atoms at rest. Vzz is the tensor's principal value of largest size. A coupling is the size of eQVzz/h, for the isotope's tabulated quadrupole moment Q (Stone, IAEA, INDC(NDS)-0833, 2021). A site's number counts its element's sites in the structure's order.", "The remaining notes are on the crystal's structure and ground state.", "The gap in r²SCAN+rVV10 is typically 20 to 30% too narrow, by our tests."], "caution": "Some of these results are doubtful; see the notes after them.", "values": {"sites": {"Ba1": {"Vzz_1e21_V_per_m2": 2.67, "asymmetry": 0.0, "isotope": "137Ba", "quadrupole_coupling_size_MHz": 15.2, "highest_NQR_line_MHz": 7.62}, "Ba2": {"Vzz_1e21_V_per_m2": 3.24, "asymmetry": 0.92, "isotope": "137Ba", "quadrupole_coupling_size_MHz": 18.5, "highest_NQR_line_MHz": 10.4}, "P": {"Vzz_1e21_V_per_m2": 1.99, "asymmetry": 0.0}, "N": {"Vzz_1e21_V_per_m2": 0.78, "asymmetry": 0.55, "isotope": "14N", "quadrupole_coupling_size_MHz": 0.386, "highest_NQR_line_MHz": 0.342}, "Br1": {"Vzz_1e21_V_per_m2": 3.5, "asymmetry": 0.0, "Vzz_axis": "along c", "isotope": "79Br", "quadrupole_coupling_size_MHz": 26.1, "highest_NQR_line_MHz": 13.1}, "Br2": {"Vzz_1e21_V_per_m2": 3.25, "asymmetry": 0.98, "isotope": "79Br", "quadrupole_coupling_size_MHz": 24.2, "highest_NQR_line_MHz": 13.9}}}, "structure": {"cell": {"a": 8.51, "c": 23.632}, "sites": [["Ba", "6c", 0, 0, 0.27], ["Ba", "18h", 0.1546, 0.8454, 0.6025], ["P", "3a", 0, 0, 0], ["N", "9e", 0.5, 0, 0], ["Br", "3b", 0, 0, 0.5], ["Br", "9d", 0.5, 0, 0.5]], "relaxed_in": "r²SCAN+rVV10", "starting_structure": "a calculated one from the Alexandria database"}, "ground_state": {"method": "r²SCAN+rVV10", "program": "dft", "energy_above_hull_meV_per_atom": 44, "magnetic_order": "none"}, "notes_on_the_results": {"notes": ["By Löwdin's projections, Br1's p orbital along the axis of Vzz holds 1.75 electrons, and the two across it 1.81 each on average; Br2's p orbital along the axis of Vzz holds 1.78 electrons, and the two across it 1.82 each on average. These counts move charge from anions to cations, so they compare only between sites with like neighbours, and to about 0.03 electron. In our tests an imbalance of under 0.2 electron followed the gradient poorly.", "Where the asymmetry is near 1, Vzz's sign and axis say little."]}, "run_times": {"this_property": ["r²SCAN+rVV10 single point with electric field gradients (16 atoms, 108 k-points): 11 s on 16 vCPUs (Intel Xeon).", "r²SCAN+rVV10 single point (16 atoms, 108 k-points): 19 s on 16 vCPUs (Intel Xeon).", "Together these used 8.0 vCPU-minutes."]}}